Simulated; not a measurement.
{"formula": "Ba12V4O19", "space_group": "C2/m", "property": "orbital make-up of the electronic states", "method": {"name": "r²SCAN+U (U = 1 eV on V), with Löwdin's projections of the states", "program": "our DFT code", "known_error": "In our tests on eleven compounds of Cr to Ni, VASP's U, which acts on other orbitals than our DFT code's, gave the d states 1 to 9 points more of the valence edge, in one made the lowest empty state another band's, and moved the d states' centre up by up to 0.4 eV and the anion's p down by up to 0.6 in the five where those were compared, while another choice of orbitals often changes a share by 10 to 60% of itself."}, "notes": ["Our DFT code projects the states on free atoms' orbitals, made orthogonal by Löwdin's method, and our own script averages over energy, so counts and shares are approximate.", "The remaining notes are on the crystal's structure and ground state.", "r²SCAN+U can choose the wrong magnetic order, or give one to a crystal that really has none.", "A U can give moments to a compound with one d electron that really has none, as it does the metal SrVO₃, and VO₂, whose ions really pair."], "caution": "The crystal's structure or ground state is in some doubt; see the notes after the results.", "structure": {"cell": {"a": 10.255, "b": 11.913, "c": 10.276, "beta": 90.01}, "sites": [["Ba", "4g", 0, 0.2448, 0], ["Ba", "4h", 0, 0.2386, 0.5], ["Ba", "4i", 0.0743, 0, 0.7534], ["Ba", "4i", 0.2428, 0, 0.4269], ["Ba", "4i", 0.2484, 0, 0.0728], ["Ba", "4i", 0.4283, 0, 0.7607], ["V", "8j", 0.2491, 0.2499, 0.2529], ["O", "2a", 0, 0, 0], ["O", "2b", 0, 0.5, 0], ["O", "2c", 0, 0, 0.5], ["O", "8j", 0.1125, 0.1532, 0.2507], ["O", "8j", 0.1135, 0.3456, 0.7379], ["O", "8j", 0.242, 0.3481, 0.3877], ["O", "8j", 0.2507, 0.3435, 0.1137]], "relaxed_in": "r²SCAN+U (U = 1 eV on V)", "starting_structure": "a calculated one from the Materials Project"}, "values": {"filled_shells": null, "shares_at_the_fermi_level_percent": null}, "ground_state": {"method": "r²SCAN+U", "program": "our DFT code", "energy_above_hull_meV_per_atom": 27, "magnetic_order": "ferromagnetic", "kind_of_order_is_decided_in_this_method": false}, "notes_on_the_results": {"notes": ["A run for this analysis departs from the ground state's: a moment differs by 0.50 μB. So one of the two isn't converged, or they are in different states. For that reason its figures, which follow, don't count as the crystal's values. Filled states per atom, of the shells that this analysis covers, with their centre, and in brackets their mean energies around the 10% and the 90% mark: Ba 5p, 5.8 electrons at −13.98 eV (−14.53 to −13.01); V 3d, 3.1 electrons at −4.67 eV (−6.17 to −0.68); O 2p, 5.1 electrons at −4.85 eV (−5.98 to −3.32). Energies are from the Fermi level, and states are counted down to −12 eV, or −17 for Ba 5p. A shell may have gaps between its marks, and a little weight in a distant band can pull either one far out. The U lowers the filled states of the shell that it acts on and raises the empty ones, so these figures depend on its size.", "A run for this analysis departs from the ground state's: a moment differs by 0.50 μB. So one of the two isn't converged, or they are in different states. For that reason its figures, which follow, don't count as the crystal's values. States at the Fermi level, per eV and per atom of each element: Ba 5d 0.105, V 3d 1.743 and O 2p 0.108. So the states there are 12% Ba 5d, 65% V 3d, 19% O 2p and 4% in other orbitals. The d shell of Ba is wide enough to take in part of its neighbours' states, so its share can be too high. All the states, of both spins, per eV and atom: 0.305 at the Fermi level. Below it they average 0.136 over 0.3 eV and 0.114 over 1.5 eV, and above it 0.286 and 0.230. Within 1.5 eV of the Fermi level, and averaged over about 0.1 eV, that density is highest (0.58) at the upper end of that range. Unaveraged, it is under 0.002, as in a gap or a very light band, from about −2.63 to −0.98 eV. The U lowers the filled states of the shell that it acts on and raises the empty ones, so these figures depend on its size.", "The remaining notes are on the crystal's structure and ground state.", "The lowest calculated mixture of competing phases rests on the fitted energy of V, with which that metal's compounds are usually off by 0.1 eV for each of its atoms, and seldom by over 0.3. Alloys and other metal-rich compounds of V are left out in r²SCAN+U, and one of them might lower the mixture.", "The magnetic order is undecided, since the lowest states are too close to rank with confidence.", "The electrons with a U may settle in several states, and this is the lowest that a search found in this cell.", "The ground state's Fermi level lies about 0.2 eV below a gap of about 0.3 eV, with 3 holes between them for every 35 atoms.", "The crystal comes out as a metal with its U, which suits insulators: a U favours moments, and an order of charges or orbitals that would open a gap can be missed."]}, "run_times": {"this_property": ["Our DFT code, r²SCAN+U single point with density of states, 3 runs (35 atoms, 567-point k-mesh for the density of states, spin-polarised): from 6.8 min (100 k-points) to 9.8 min (294 k-points) on 16 vCPUs (AMD EPYC), summing to 24 min.", "Our DFT code, r²SCAN+U single point with density of states (35 atoms, 294 k-points, 567-point k-mesh for the density of states, spin-polarised): 9.4 min on 32 vCPUs (AMD EPYC).", "Together these used 11 vCPU-hours.", "Of these, the runs added for the analysis of the shells (methods run: r²SCAN+U) used 4.4 vCPU-hours.", "Of these, the runs added for the analysis of the Fermi level (methods run: r²SCAN+U) used 6.9 vCPU-hours.", "A calculation may also rest on runs that weren't added for it."]}}